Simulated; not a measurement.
{"formula": "CaRhAs2", "space_group": "Cmcm", "property": "optical response and colour of a metal", "method": {"name": "r²SCAN", "program": "dft", "known_error": "In our tests on 21 metals, its reflectance near 633 nm missed the measured one by 4 percentage points in the median, but by 19 to 28 in copper, TiN and AuAl₂, and in an earlier test by 38 in VN."}, "notes": ["The spectrum is that of independent particles, without local fields or spin–orbit coupling. The free electrons' damping isn't calculated, but taken as 0.1 eV. The transitions between bands are smeared by 0.1 eV, and their lifetimes, which would smooth peaks and dips, are left out.", "A reflectance is a flat surface's at normal incidence, and the colour is that of its mirror reflection in daylight. They and ε are means over polarisations. The film is free-standing and has that mean ε, and the sunlight is AM1.5G. The sphere is far smaller than the wavelength, and a value for a range is a mean over photon energy.", "The lowest plasmon is taken as the first energy at which ε₁ rises through zero with an ε₂ under 2, or under 5 if that zero is sharp. The strongest peak of energy loss can lie far higher. Over 8 eV ε₁ often grazes zero, so the plasmon can be many eV wide, and another zero could have counted. Its energy hasn't been tested against measurement."], "structure": {"cell": {"a": 4.199, "b": 16.488, "c": 4.625}, "sites": [["Ca", "4c", 0, 0.1051, 0.25], ["Rh", "4c", 0, 0.3173, 0.25], ["As", "4c", 0, 0.4633, 0.25], ["As", "4c", 0, 0.7394, 0.25]], "relaxed_in": "r²SCAN", "starting_structure": "a calculated one from the Alexandria database"}, "values": {"unscreened_plasma_energy_of_free_electrons_eV": 4.14, "least_unscreened_plasma_energy_over_polarisations_eV": 2.08, "polarisation_of_plasmon_and_onset": "along a", "lowest_plasmon_eV": 16.92, "interband_onset_eV": null, "reflectance_percent": {"450 nm": 43, "550 nm": 46, "633 nm": 48, "650 nm": 49}, "permittivity_at_633_nm": {"ε1": -0.63, "ε2": 12}, "interband_ε2": {"0.5 eV": 68, "0.75 eV": 38, "1 eV": 25, "1.25 eV": 15, "1.5 eV": 13, "2 eV": 12, "3 eV": 7.8, "5 eV": 7.6}, "plasmonic_quality_−ε1/ε2_at_633_nm": 0.05, "colour_CIELAB": {"L*": 73, "a*": 1, "b*": 4, "C*": 4}, "sunlight_absorbed_by_an_opaque_piece_percent": 44, "daylight_through_a_10_nm_film_percent": 37, "width_of_hyperbolic_range_eV": 0.0, "absorption_of_a_small_sphere_in_water_um2_per_um3": {"400 to 700 nm": 21, "700 to 1350 nm": 8.4}, "mean_interband_ε2_from_800_to_2500_nm": 28}, "ground_state": {"method": "r²SCAN", "program": "dft", "energy_above_hull_meV_per_atom": 92, "magnetic_order": "none"}, "notes_on_the_results": {"notes": ["The free electrons' plasma energy is 4.14 eV (4.9 along a, 2.1 along b and 4.8 along c). The plasmon is given for light polarised along a, where the crystal conducts best. That polarisation's ε₁ first rises through zero at 1.92 eV, but with an ε₂ of 6.2 that is too damped to count as a plasmon. The lowest zero that is sharp, or has little loss, is the plasmon at 16.92 eV.", "Up to 8 eV, the mean ε₂ of the transitions between bands has a local peak of 8.5 at 4.4 eV. For light polarised along a, the ε₂ of the transitions between bands is already over 1 at 0.3 eV, the lowest energy that is looked at, so no onset is given. A clear window, in which it stays under 1 just above the plasmon, is looked for only where the plasmon lies under 5 eV.", "At 633 nm, by axis, ε is 0.17 + 6.2i along a, 8.0 + 16i along b and −10 + 13i along c. Depending on the polarisation, it reflects 34% along a, 45% along b and 66% along c, a contrast of 32 points.", "The absorption of a small sphere of it in water has no strong, clear peak between 0.5 and 5 eV, but rises to 50 μm² per μm³ by 5 eV. The sphere's plasmon needs ε₁ near −3.5 and a small ε₂.", "From 1.14 eV to 3.69 eV, ε₁ is negative for one polarisation and positive for another, and that is the widest of several such stretches. But to count as hyperbolic it has to be larger in size than ε₂ in both, and no such range is 0.05 eV wide. Within that stretch it comes nearest at 2.77 eV, where ε is 3.4 + 5.3i along a, 0.09 + 12i along b and −5.5 + 8.6i along c.", "The remaining notes are on the crystal's structure and ground state.", "Another structure of this formula, one from Alexandria in space group Pnma, lies 40 meV per atom below the crystal."]}, "run_times": {"this_property": ["r²SCAN single point with independent-particle optics (8 atoms, 450 k-points, 225-point k-mesh for the optics, 126 bands, k·p interpolation between the k-points): 3.1 min on 4 vCPUs (Intel Xeon)."]}}